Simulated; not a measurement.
{"formula": "Tl6MgBr8", "space_group": "Fm-3m", "property": "effective masses", "method": {"name": "r²SCAN+rVV10 without spin–orbit coupling or phonons, as the bare bands' conductivity masses, averaged over each edge's carriers at 300 K", "program": "The DFT code and BoltzTraP2 26.3.1", "known_error": "Without spin–orbit coupling, masses in compounds of Tl, Pb, Bi, Po or At can be far off, and in our tests on two lead chalcogenides were about four times the measured ones or more."}, "notes": ["The distance to the next band is the least at one k-point, among the states within 0.1 eV of the edge.", "Spin–orbit coupling on its heavy atoms can change the masses markedly.", "Spin–orbit coupling splits a degenerate valence top, and in our tests on nine cubic crystals made the holes' density-of-states mass 1.8 times lighter.", "The remaining notes are on the crystal's structure and ground state.", "Without spin–orbit coupling, the gap in r²SCAN+rVV10 of a halide of Tl or Pb is typically about 10% too narrow.", "With spin–orbit coupling a gap in r²SCAN+rVV10 is usually too narrow, so it needn't be nearer the real one than the gap without."], "values": {"electron_mass_mₑ": 0.32, "electron_density_of_states_mass_mₑ": 0.31, "effective_density_of_conduction_states_at_300_K_per_cm3": 4.3e+18, "conduction_bottom_at": "Γ", "distance_to_the_next_conduction_band_eV": 0.39, "hole_mass_mₑ": 0.75, "hole_density_of_states_mass_mₑ": 1.7, "effective_density_of_valence_states_at_300_K_per_cm3": 5.6e+19, "valence_top_at": "Γ", "distance_to_the_next_valence_band_eV": 0.0}, "structure": {"cell": {"a": 13.055}, "sites": [["Tl", "24d", 0, 0.25, 0.25], ["Mg", "4a", 0, 0, 0], ["Br", "8c", 0.25, 0.25, 0.25], ["Br", "24e", 0.2083, 0, 0]], "relaxed_in": "r²SCAN+rVV10", "starting_structure": "a calculated one, made by putting other elements into a structure from the Materials Project or the Crystallography Open Database and relaxing it with the learned potential PET-OMat"}, "ground_state": {"method": "r²SCAN+rVV10", "program": "dft", "energy_above_hull_meV_per_atom": 56, "magnetic_order": "none"}, "notes_on_the_results": {"notes": ["Three bands meet at the valence top, to within 5 meV."]}, "run_times": {"this_property": ["r²SCAN+rVV10 single point with band energies (15 atoms, 16 k-points, bands at 10 k-points): 11 s on 4 vCPUs (Intel Xeon).", "r²SCAN+rVV10 single point with band energies, 5 runs (15 atoms, 16 k-points): from 4 s (bands at 34 k-points) to 38 s (bands at 320 k-points) on 16 vCPUs, summing to 85 s.", "BoltzTraP2, band interpolation and Boltzmann transport (15 atoms, 7 bands, 171 irreducible k-points): 7 s on 4 vCPUs (AMD EPYC).", "Together these used 24 vCPU-minutes."]}}